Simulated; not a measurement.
{"material": "amorphous SiO₂/largely crystalline HfO₂ with an oxide layer of 50% Mo and 50% Ti", "family": "dipole layers between amorphous silica and largely crystalline hafnia", "design": {"dopant": "Mo", "codopant": "Ti", "share": 50}, "added_cations_1e14_per_cm2": {"Mo": 3.63, "Ti": 3.63}, "method": "Learned potentials made this structure. NEP89 quenched the two films, and PET-MAD relaxed them, and then, with every mass set to 25 u, melted the middle of the stack at 5000 K, held it at 3200 K for 4.5 ps, cooled it to 1400 K in 9 ps and then to 100 K, and relaxed it. r²SCAN at 500 eV (PAW, Γ point, dipole correction) then relaxed it for up to 12 steps, towards 0.12 eV/Å. Atoms tagged 0 stayed where the potentials put them, and those tagged 2 moved as one body. The undoped stacks' and crystalline oxides' values were calculated beforehand in the DFT code, with the same PAW files. A threshold shift is the vacuum step of a blank, which is the same stack with a layer of HfO₂, less this stack's.", "check_against_measurements": "This method missed its check: for six elements, differences between mean shifts were 0.32 V off, where 0.25 was allowed and predicting no change gives 0.44. That supports a large change's direction, and not its size. The other quantities are unchecked. No measured shift was compared for Mo. Measured with Ti alone, in other stacks: about +0.25 V for 1 nm of its oxide (Maeng et al., Applied Physics Letters 96, 082905, 2010).", "limits": "There is no silicon channel, gate metal or fixed charge, and the layer was put at the interface by hand. The potentials have no explicit long-range electrostatics. PET-MAD's energies favour large dipoles more than r²SCAN's do, so it probably exaggerates differences between layers. The slab's free faces can set its gap. The melt's height is fixed by an assumed volume for each oxide, which the added thickness mostly repeats.", "note": "This is one small glass. Its step scatters from glass to glass by 0.6 to 1.2 V, depending on the layer, so only the mean of many is a prediction. A state's shares are as the DFT code divides it among the atoms, and another division would give other shares.", "zero_of_the_shifts": "The blank only adds HfO₂ to HfO₂, which should shift nothing, yet its vacuum step lies 0.26 ± 0.05 V from that of the stack with no layer, for an unknown cause. So the zero of these shifts is unsure by about that much, and those from the blank were mostly more negative than the measured ones.", "threshold_shift_of_all_cells_V": {"mean": -0.268, "standard_error": 0.067, "cells": 127, "mean_from_the_stack_with_no_layer": -0.002}, "r2SCAN": {"vacuum_step_hafnia_less_silica_eV": -1.317, "slab_gap_eV": 2.753, "highest_filled_state_shares": {"O": 0.96, "Si": 0.0, "Hf": 0.04, "Mo": 0.0, "Ti": 0.0}, "lowest_empty_state_shares": {"O": 0.38, "Si": 0.0, "Hf": 0.03, "Mo": 0.53, "Ti": 0.06}, "threshold_shift_V": -0.048, "largest_force_left_eV_per_angstrom": 0.864, "dopants": {"Mo": {"effective_coordination_number": 3.95, "oxygen_bond_angstrom": 1.792, "share_of_its_oxygens_on_Si": 0.17, "share_of_its_oxygens_on_Hf": 0.5}, "Ti": {"effective_coordination_number": 3.95, "oxygen_bond_angstrom": 1.838, "share_of_its_oxygens_on_Si": 0.39, "share_of_its_oxygens_on_Hf": 0.33}}, "Si_O_Si_bridges": 43, "oxygens_on_one_Si": 10, "O_O_bonds": 0}, "structure_from_the_learned_potentials": {"cell_angstrom": [10.5, 10.5, 30.0], "elements": "O O O O O Si Si O Si Si Si Si O O O O O O Si O O O Si O Si Si O Si Si O O O O O O Si O O O O Si O O O O Si Si Si O O O Si Si Si O O O O O O O Si O O O Si O O Si Si O O Hf O O O Hf Hf O O O O Hf O O Hf O O Hf O Hf O O O Hf O O O O O Hf Hf O O O O O O O Hf O O O O O O O Hf Hf Hf Hf O O O O O Hf O O Hf Hf O O Hf Hf O O Hf Hf O Hf Hf O O Mo O O O Mo O O Mo Ti O Ti Mo O O O O O O Ti O O O O Ti O O O O", "tags": "0001110111010010110000111011001110100011000101001010110000100111100011111221121121211121112222111222211222222112111211222111222222121121121112211111111111111111111111111111", "positions_angstrom": [[0.65, 7.372, 8.723], [7.923, 1.244, 8.952], [8.606, 9.774, 5.938], [2.527, 5.158, 13.041], [1.883, 0.631, 14.257], [7.898, 6.597, 10.054], [7.054, 9.508, 6.381], [6.686, 6.369, 11.05], [8.076, 2.84, 9.299], [5.422, 6.982, 11.829], [3.577, 5.791, 7.314], [0.478, 0.676, 13.318], [9.646, 9.429, 8.246], [1.666, 3.479, 5.387], [8.612, 8.014, 10.053], [0.365, 2.667, 7.485], [0.086, 4.497, 12.252], [3.477, 7.908, 9.348], [6.63, 6.561, 7.117], [2.725, 1.775, 7.008], [2.504, 6.864, 6.714], [7.392, 6.573, 8.561], [3.892, 4.339, 13.26], [0.856, 1.07, 11.75], [6.435, 3.535, 11.681], [6.426, 0.661, 8.689], [5.342, 0.257, 9.818], [9.235, 4.215, 11.412], [10.016, 9.482, 6.678], [9.395, 3.806, 5.614], [9.328, 2.99, 10.332], [9.011, 5.514, 10.468], [2.671, 9.849, 10.916], [0.58, 0.2, 6.495], [5.787, 2.066, 11.954], [1.262, 1.297, 7.498], [8.175, 3.65, 7.927], [7.003, 2.709, 5.687], [6.752, 3.473, 10.072], [4.094, 6.299, 11.197], [0.353, 3.848, 6.338], [1.536, 0.612, 8.926], [5.041, 6.431, 7.405], [3.212, 1.796, 10.848], [3.737, 4.37, 6.568], [10.144, 8.33, 12.514], [5.783, 1.675, 5.997], [3.136, 2.977, 6.003], [7.893, 3.907, 12.333], [4.432, 2.27, 5.27], [9.976, 1.63, 14.119], [7.929, 3.869, 6.34], [2.991, 6.484, 10.011], [1.955, 0.754, 10.56], [6.676, 9.743, 7.954], [6.801, 7.912, 6.212], [5.627, 1.62, 7.631], [6.175, 0.134, 5.555], [5.797, 6.975, 13.403], [0.434, 5.36, 6.955], [0.163, 8.031, 6.261], [10.072, 8.411, 9.47], [0.14, 8.773, 10.972], [5.246, 4.475, 12.313], [0.036, 9.632, 13.381], [0.928, 6.899, 7.168], [2.892, 5.455, 8.745], [7.207, 5.324, 6.23], [4.216, 1.73, 12.141], [1.196, 5.713, 12.291], [1.62, 6.167, 10.806], [0.523, 7.023, 12.964], [10.19, 2.498, 19.213], [1.537, 0.175, 22.717], [10.282, 8.28, 24.728], [7.749, 6.473, 15.706], [6.647, 7.853, 19.216], [3.285, 1.591, 23.201], [6.875, 4.059, 20.866], [7.868, 0.887, 16.3], [6.786, 0.222, 24.672], [1.517, 1.452, 19.125], [10.283, 6.84, 23.204], [4.877, 9.025, 19.05], [1.35, 4.029, 18.787], [8.495, 5.267, 20.517], [5.033, 7.954, 22.914], [3.322, 9.358, 20.989], [1.65, 0.049, 20.59], [1.814, 9.144, 18.932], [5.034, 9.428, 24.302], [8.545, 5.426, 22.718], [3.284, 0.222, 24.674], [8.531, 7.952, 22.916], [3.064, 2.811, 19.271], [3.459, 1.397, 20.826], [6.028, 4.666, 17.124], [6.78, 8.28, 24.73], [5.034, 2.706, 22.91], [6.785, 5.471, 24.673], [5.034, 4.177, 24.301], [1.334, 5.263, 20.651], [4.284, 0.276, 12.908], [10.287, 5.471, 24.678], [3.284, 5.472, 24.675], [3.285, 8.282, 24.728], [8.545, 0.174, 22.718], [1.536, 5.424, 22.718], [10.286, 0.22, 24.675], [6.244, 10.392, 16.765], [6.796, 9.318, 20.698], [8.534, 2.703, 22.915], [10.169, 3.995, 20.656], [10.197, 6.494, 21.042], [8.545, 1.196, 19.241], [1.533, 7.953, 22.917], [1.851, 6.487, 19.115], [3.334, 7.847, 19.609], [3.282, 6.842, 23.203], [6.782, 6.842, 23.204], [1.534, 9.427, 24.303], [3.296, 6.596, 21.173], [3.107, 4.15, 20.75], [10.187, 2.323, 17.126], [5.039, 0.179, 22.717], [10.286, 3.03, 24.725], [8.534, 9.426, 24.303], [6.782, 3.032, 24.727], [1.537, 2.703, 22.914], [1.536, 4.176, 24.303], [8.635, 10.288, 20.649], [3.286, 3.031, 24.727], [6.86, 6.59, 21.021], [5.044, 5.104, 20.629], [6.783, 1.593, 23.202], [10.327, 1.32, 21.073], [3.47, 3.045, 17.237], [8.537, 4.176, 24.302], [5.089, 10.468, 20.508], [6.69, 1.346, 21.089], [6.864, 2.516, 19.456], [10.285, 1.59, 23.201], [5.035, 5.427, 22.716], [9.9, 5.174, 16.878], [8.16, 5.201, 16.909], [6.617, 9.242, 14.877], [5.569, 2.293, 15.741], [8.418, 3.742, 18.78], [4.807, 3.723, 16.275], [4.237, 10.353, 15.954], [8.704, 8.606, 19.239], [3.41, 10.152, 14.407], [7.231, 7.77, 14.257], [8.088, 3.665, 15.912], [9.12, 2.047, 15.794], [10.438, 8.776, 18.499], [0.222, 7.405, 17.431], [3.547, 2.759, 13.205], [10.2, 10.072, 17.463], [7.878, 6.138, 18.57], [5.746, 0.932, 18.601], [4.413, 4.68, 14.755], [4.249, 9.321, 10.224], [6.85, 8.73, 17.441], [3.077, 8.53, 14.195], [8.607, 7.984, 12.988], [5.032, 3.451, 19.326], [1.238, 5.62, 17.548], [2.516, 5.59, 16.533], [10.484, 9.391, 20.501], [5.268, 8.554, 11.451], [4.969, 6.509, 19.188]]}, "structure_after_r2SCAN": {"cell_angstrom": [10.5, 10.5, 30.0], "elements": "O O O O O Si Si O Si Si Si Si O O O O O O Si O O O Si O Si Si O Si Si O O O O O O Si O O O O Si O O O O Si Si Si O O O Si Si Si O O O O O O O Si O O O Si O O Si Si O O Hf O O O Hf Hf O O O O Hf O O Hf O O Hf O Hf O O O Hf O O O O O Hf Hf O O O O O O O Hf O O O O O O O Hf Hf Hf Hf O O O O O Hf O O Hf Hf O O Hf Hf O O Hf Hf O Hf Hf O O Mo O O O Mo O O Mo Ti O Ti Mo O O O O O O Ti O O O O Ti O O O O", "tags": "0001110111010010110000111011001110100011000101001010110000100111100011111221121121211121112222111222211222222112111211222111222222121121121112211111111111111111111111111111", "positions_angstrom": [[0.65, 7.372, 8.723], [7.923, 1.244, 8.952], [8.606, 9.774, 5.938], [2.602, 5.111, 12.989], [2.222, 0.518, 14.038], [7.951, 6.572, 10.038], [7.054, 9.508, 6.381], [6.782, 6.303, 11.074], [8.117, 2.828, 9.279], [5.546, 6.984, 11.841], [3.577, 5.791, 7.314], [0.79, 0.544, 13.196], [9.646, 9.429, 8.246], [1.666, 3.479, 5.387], [8.611, 8.013, 10.047], [0.365, 2.667, 7.485], [0.195, 4.434, 12.162], [3.579, 7.885, 9.3], [6.63, 6.561, 7.117], [2.725, 1.775, 7.008], [2.504, 6.864, 6.714], [7.392, 6.573, 8.561], [3.986, 4.308, 13.108], [1.0, 1.001, 11.639], [6.529, 3.563, 11.603], [6.426, 0.661, 8.689], [5.382, 0.276, 9.839], [9.323, 4.202, 11.351], [10.016, 9.482, 6.678], [9.395, 3.806, 5.614], [9.388, 2.971, 10.28], [9.102, 5.51, 10.411], [2.756, 9.795, 10.818], [0.58, 0.2, 6.495], [5.934, 2.085, 11.879], [1.262, 1.297, 7.498], [8.175, 3.65, 7.927], [7.003, 2.709, 5.687], [6.815, 3.52, 10.006], [4.164, 6.376, 11.219], [0.353, 3.848, 6.338], [1.536, 0.612, 8.926], [5.041, 6.431, 7.405], [3.329, 1.8, 10.705], [3.737, 4.37, 6.568], [10.164, 8.311, 12.56], [5.783, 1.675, 5.997], [3.136, 2.977, 6.003], [7.978, 3.923, 12.272], [4.432, 2.27, 5.27], [10.243, 1.546, 13.856], [7.929, 3.869, 6.34], [3.069, 6.499, 10.01], [2.096, 0.728, 10.477], [6.676, 9.743, 7.954], [6.801, 7.912, 6.212], [5.627, 1.62, 7.631], [6.175, 0.134, 5.555], [5.918, 6.996, 13.42], [0.434, 5.36, 6.955], [0.163, 8.031, 6.261], [10.079, 8.412, 9.481], [0.133, 8.728, 10.996], [5.282, 4.48, 12.111], [0.299, 9.532, 13.386], [0.928, 6.899, 7.168], [2.892, 5.455, 8.745], [7.207, 5.324, 6.23], [4.361, 1.712, 11.982], [1.248, 5.69, 12.268], [1.701, 6.231, 10.824], [0.44, 6.916, 12.957], [10.713, 2.76, 18.586], [2.022, 0.479, 21.962], [10.767, 8.584, 23.972], [7.908, 6.229, 15.196], [7.228, 8.014, 18.384], [3.77, 1.895, 22.445], [7.379, 4.368, 20.094], [8.103, 0.747, 16.001], [7.271, 0.526, 23.917], [2.004, 1.668, 18.464], [10.768, 7.144, 22.448], [5.532, 9.308, 18.098], [1.835, 4.27, 18.11], [9.012, 5.557, 19.781], [5.518, 8.258, 22.158], [3.874, 9.625, 20.067], [2.115, 0.244, 19.849], [2.243, 9.36, 18.149], [5.519, 9.732, 23.547], [9.03, 5.73, 21.962], [3.769, 0.526, 23.918], [9.016, 8.256, 22.16], [3.516, 3.057, 18.74], [3.876, 1.652, 20.221], [6.672, 4.08, 16.754], [7.265, 8.584, 23.975], [5.518, 3.01, 22.155], [7.27, 5.775, 23.917], [5.519, 4.481, 23.546], [1.817, 5.599, 19.892], [4.441, 0.228, 12.615], [10.772, 5.775, 23.922], [3.769, 5.777, 23.92], [3.77, 8.586, 23.973], [9.03, 0.478, 21.962], [2.021, 5.729, 21.963], [10.771, 0.524, 23.92], [6.327, 10.395, 16.262], [7.264, 9.56, 19.91], [9.019, 3.007, 22.16], [10.674, 4.311, 19.985], [10.684, 6.836, 20.265], [8.986, 1.54, 18.541], [2.018, 8.257, 22.162], [2.417, 6.729, 18.297], [3.874, 8.1, 18.714], [3.767, 7.146, 22.447], [7.266, 7.146, 22.448], [2.019, 9.731, 23.548], [3.821, 6.957, 20.366], [3.531, 4.479, 20.133], [10.677, 2.45, 16.587], [5.524, 0.483, 21.962], [10.771, 3.334, 23.969], [9.019, 9.73, 23.547], [7.267, 3.336, 23.971], [2.022, 3.007, 22.158], [2.021, 4.48, 23.547], [9.051, 10.6, 19.883], [3.771, 3.335, 23.972], [7.339, 6.905, 20.231], [5.506, 5.42, 19.913], [7.268, 1.897, 22.446], [10.798, 1.567, 20.347], [3.959, 3.02, 16.69], [9.022, 4.481, 23.547], [5.616, 10.758, 19.764], [7.166, 1.63, 20.338], [7.307, 2.86, 18.701], [10.77, 1.894, 22.446], [5.52, 5.731, 21.961], [10.397, 5.311, 16.007], [8.691, 5.09, 16.26], [6.043, 9.574, 14.327], [5.851, 1.889, 15.022], [8.984, 4.03, 18.071], [5.372, 3.392, 15.739], [4.202, 10.413, 15.933], [9.043, 9.124, 18.204], [3.778, 10.053, 14.232], [7.15, 8.06, 14.345], [8.588, 3.538, 15.299], [9.466, 1.848, 15.489], [10.886, 9.091, 17.633], [0.584, 7.579, 16.773], [3.676, 2.723, 13.073], [10.776, 10.281, 16.43], [8.428, 6.37, 17.861], [6.048, 1.291, 17.981], [4.775, 4.606, 14.523], [4.371, 9.277, 10.214], [7.111, 8.451, 16.243], [3.334, 8.444, 14.078], [8.606, 8.201, 13.123], [5.416, 3.704, 18.841], [1.648, 5.824, 16.797], [2.841, 5.872, 15.711], [10.866, 9.672, 19.63], [5.478, 8.535, 11.383], [5.48, 6.748, 18.365]]}, "run_times": ["melt and quench of 2 cells with the learned potential PET-MAD, 64 runs (172 atoms): 2,129 to 6,232 s each on 4 vCPUs (AMD EPYC, Intel Xeon).", "r²SCAN relaxation, 128 runs (172 atoms): 163 to 1,168 s each on 16 vCPUs (AMD EPYC, Intel Xeon).", "HSE06 single point, 4 runs (172 atoms): 788 to 1,011 s each on 16 vCPUs (AMD EPYC)."]}